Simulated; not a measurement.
{"step": "SiF2(CH3)2* → SiF2CH3* + CH3*", "face": "Pt(111)", "about": "Part of a network of reactions for the thermal atomic layer deposition of Pt on itself. The slab was cut from the crystal at rev-vdW-DF2's lattice (a = 3.954 Å), and is 6.8 Å thick, with its lowest 50% of atoms held. In rev-vdW-DF2's tests of this slab with Cl, CO and an adatom, a finer k-mesh than the energies' moved an energy of adsorption by up to 0.02 eV (1.5%), a wider cell (where the site was the same) by 0.03 eV (1.7%), and more held layers by 0.04 eV (2.7%), where the percentages are of those energies' mean size.", "method": "Plane-wave PAW DFT in our DFT code. rev-vdW-DF2 made the structures and vibrations, from starts that learned potentials proposed, and r²SCAN+rVV10, optB88-vdW and RPBE are single points on those structures. optB88-vdW is close kin to rev-vdW-DF2, so their agreement shows little, and RPBE has no dispersion, so it binds large fragments too weakly. A star marks what is adsorbed. Each fragment is alone in its cell on a clean face, where a film that grows is crowded and rough. Energies are electronic, with no zero-point energy unless they say so. The slab is Pt76, with its lowest 38 atoms held, in a cell of 1.29 nm² by 25 Å, with a dipole correction. Its k-mesh is 2×2 shifted for structures and 3×3 shifted for energies, which are extrapolated from a Gaussian smearing of 0.2 eV. Each energy had a search for lower electronic states. rev-vdW-DF2's also tested for a magnet, and the other methods have spin only where it found one. Wavenumbers are with the slab held still, so by the reduced mass the stretch of a bond to one of its atoms is too low, by up to about half where that atom is much the lighter. Reactants and products are each at their lowest found, and apart, from runs that aren't among those timed here. For a metal complex that any cycle doses, a whole silane, H2, O2, O3 and N2O, that is only among the forms in which it lands from the gas. Free molecules and solids were relaxed in rev-vdW-DF2 too, in cells and meshes of their own, and each method has one cutoff for them and the slab. Atoms count as bonded within 1.22 times the sum of their covalent radii plus 0.1 Å, and hollows of different stacking aren't told apart.", "search": "The learned potential PET-MAD began 18 scans and 40 guesses with the bonds half made, and refined the lowest, which it also tried at 24 other places. Another learned potential climbed from 32 copies of the lowest tops. DFT tried 2 of the lowest paths, and a lower one may exist. Moves between sites and conformers are taken to be faster than the step. One calculator jumped between all these structures, which is the likely cause of any warning on its trajectory's energy.", "known_errors": ["Against 15 barriers of small molecules on Ru, Rh, Ir and NiAl, derived from measurements (three are those of functionals that match molecular beams, one of them RPBE), the mean absolute error was 0.41 eV (46% of the mean size) in rev-vdW-DF2, 0.50 (55%) in r²SCAN+rVV10, 0.35 (39%) in optB88-vdW and 0.16 (18%) in RPBE. On average rev-vdW-DF2 put the 7 from the gas 0.56 eV (77%) too low, the 5 splittings on the surface 0.29 eV (31%) too low and the 3 recombinations 0.28 eV (22%) too high. In rev-vdW-DF2, 29 differences between them of over 0.2 eV (0.87 on average) were 58% off, and 86% had the right sign. So rev-vdW-DF2 missed our pass mark (0.2 eV and 25%, with differences under 50% off and 85% right in sign). RPBE met it. Trends between faces are barely tested. No measured case had a halogen, a precursor or a large ligand, or was on Mo or a silicide.", "A random 162 steps were searched again on PET-MAD alone, about three times as hard and from another seed. In rev-vdW-DF2 its top was over 0.1 eV lower (about 14% of a typical barrier) in 24, and that much higher in 11. Only 10 of the lower ones were converged saddles that lead to the products, and those were at most 0.5 eV lower.", "As a test of the program alone, VASP made r²SCAN+rVV10 single points on the same structures for 1099 steps of smaller fragments without spin. Its barriers differed from our DFT code's by a mean 0.004 eV (0.6% of their mean size), and by at most 0.03."], "outcome": "The top is a saddle that was converged on DFT's forces, with a negative curvature along its mode. DFT relaxations from its two sides gave the structures before and after it. Those could stop at 0.05 eV/Å, so either may be a shelf and no true minimum.", "top_above_the_reactants_eV": {"rev-vdW-DF2": 1.13, "r²SCAN+rVV10": 0.99, "optB88-vdW": 1.23, "RPBE": 1.66, "range": "0.67 eV, 53% of their mean size (0.24 eV without RPBE)"}, "top_above_the_free_molecule_eV": {"rev-vdW-DF2": 0.74, "r²SCAN+rVV10": 0.45, "optB88-vdW": 0.73, "RPBE": 1.9, "range": "1.45 eV, 152% of their mean size (0.29 eV without RPBE)", "signs": "agree"}, "reaction_energy_eV": {"rev-vdW-DF2": -0.92, "r²SCAN+rVV10": -1.12, "optB88-vdW": -0.88, "RPBE": -0.55, "range": "0.57 eV, 66% of their mean size (0.24 eV without RPBE)", "signs": "agree"}, "rates": {"about": "By transition-state theory, at kT/h over the highest in free energy of the top and the two sides, with no tunnelling, diffusion or count of equivalent paths. Where two fragments meet, a constant is per site, and is to be multiplied by both coverages. The adsorbate's atoms vibrate harmonically on a rigid slab, with imaginary modes and those under 50 cm⁻¹ raised to that, which understates the entropy of what is loosely bound.", "°C": [200, 300, 400], "forward": {"rev-vdW-DF2_zero_point_change_to_the_top_eV": -0.04, "rev-vdW-DF2_prefactor_over_the_top_at_300_°C_per_s": "1.2e+11", "log10_rate_constant_per_s": {"rev-vdW-DF2": [-0.5, 1.5, 2.9], "r²SCAN+rVV10": [1.0, 2.8, 4.0], "optB88-vdW": [-1.6, 0.6, 2.1], "RPBE": [-6.2, -3.2, -1.1], "range": [7.2, 6.0, 5.1], "range_without_RPBE": [2.6, 2.2, 1.9]}}, "backward": {"rev-vdW-DF2_zero_point_change_to_the_top_eV": -0.05, "rev-vdW-DF2_prefactor_over_the_top_at_300_°C_per_s": "3.8e+11", "log10_rate_constant_per_s": {"rev-vdW-DF2": [-9.8, -6.1, -3.4], "r²SCAN+rVV10": [-10.3, -6.5, -3.8], "optB88-vdW": [-10.4, -6.6, -3.9], "RPBE": [-11.5, -7.4, -4.6], "range": [1.7, 1.3, 1.2], "range_without_RPBE": [0.6, 0.5, 0.5]}}, "from_the_gas": {"about": "Of an ideal gas that is trapped at every collision, and then either leaves or takes this step, on 15 sites a nm².", "collisions_per_site_and_s_at_10_Pa": [8200.0, 7500.0, 6900.0], "log10_chance_per_collision": {"rev-vdW-DF2": [-12.4, -10.9, -9.9], "r²SCAN+rVV10": [-9.3, -8.4, -7.7], "optB88-vdW": [-12.2, -10.8, -9.8], "RPBE": [-24.8, -21.2, -18.6], "range": [15.5, 12.8, 10.9], "range_without_RPBE": [3.1, 2.5, 2.2]}}}, "in_rev-vdW-DF2": {"apart": {"SiF2(CH3)2*": "no bond to the slab", "CH3*": "C to 1 Pt", "SiF2CH3*": "Si to 1 Pt"}, "along_the_path": {"before": {"eV_against_the_top_on_the_structures_mesh": -1.14, "parting_Si5–C6_Å": 1.85, "bonded": "no bond to the slab"}, "top": {"eV_against_the_top_on_the_structures_mesh": 0.0, "parting_Si5–C6_Å": 2.03, "bonded": "Si to 1 Pt; C to 1 Pt"}, "after": {"eV_against_the_top_on_the_structures_mesh": -0.79, "parting_Si5–C6_Å": 2.95, "bonded": "Si to 2 Pt; C to 2 Pt; H to 1 Pt"}}, "at_the_top": {"bonds_to_the_slab_Å": {"Si5–Pt(s)": [2.63], "C6–Pt(s)": [2.27]}, "own_bonds_Å": {"C1–Si5": 1.85, "Si5–C6": 2.03, "Si5–F10": 1.63, "Si5–F11": 1.62}, "bader_charge_e": 0.17, "bader_charges_e": {"C1": -0.76, "Si5": 2.87, "C6": -0.62, "F10": -0.85, "F11": -0.85}, "work_function_eV": {"clean": 5.95, "with_it": 5.61}, "d_band_centre_of_the_bonded_atoms_when_clean_eV": -2.18, "largest_move_of_a_slab_atom_Å": 0.43, "wavenumbers_cm-1": "160i 36 61 68 104 129 148 195 225 289 300 338 377 421 572 679 734 738 774 821 822 1193 1245 1328 1330 1378 1388 2542 2896 2905 2981 3022 3047", "structure_Å": "C1 0.00 0.00 3.17; H2 -0.20 0.26 4.22; H3 -0.35 -1.03 2.98; H4 -0.59 0.68 2.53; Si5 1.82 0.18 2.86; C6 2.76 -1.56 2.44; H7 2.84 -2.50 1.82; H8 2.06 -1.94 3.21; H9 3.75 -1.38 2.87; F10 2.19 1.73 2.51; F11 2.52 0.17 4.32; Pt(s) 2.30 -0.66 0.41"}}, "notes": ["SiF2(CH3)2* is taken as it lands from the gas, with no full bond from its Si to the slab. A form with one may be much lower, and may be the one in which it lands on another face.", "In RPBE the reactant lies above the free molecule at this structure, so that method's rates here mean little."], "run_times": ["a search for a fragment's poses with the learned potential PET-MAD (87 atoms): 529 s on 16 vCPUs (AMD EPYC).", "a search for a step's saddles with the learned potential PET-MAD (87 atoms): 2,421 s on 16 vCPUs (Intel Xeon).", "rev-vdW-DF2 search for a saddle and its ends in our DFT code, with the learned potential PET-MAD choosing the steps (87 atoms): 1,188 s on 16 vCPUs (Intel Xeon).", "rev-vdW-DF2 relaxation of a slab in our DFT code (76 atoms): 85 s on 16 vCPUs (Intel Xeon).", "rev-vdW-DF2 single point on a slab in our DFT code, with a search for lower electronic states, 3 runs (76 to 87 atoms): 26 to 1,029 s each on 16 vCPUs (AMD EPYC, Intel Xeon).", "r²SCAN+rVV10 single point on a slab in our DFT code, with a search for lower electronic states, 2 runs (76 to 87 atoms): 201 to 713 s each on 16 vCPUs (AMD EPYC, Intel Xeon).", "optB88-vdW single point on a slab in our DFT code, with a search for lower electronic states, 2 runs (76 to 87 atoms): 106 to 424 s each on 16 vCPUs (AMD EPYC, Intel Xeon).", "RPBE single point on a slab in our DFT code, with a search for lower electronic states, 2 runs (76 to 87 atoms): 77 to 88 s each on 16 vCPUs (AMD EPYC, Intel Xeon).", "searches for saddles and their ends with a learned potential, and not DFT (87 atoms): 27 s on one shared H100.", "rev-vdW-DF2 force constants of an adsorbate by finite differences in our DFT code, 2 runs (87 atoms): 1,153 to 1,564 s each on 16 vCPUs (AMD EPYC, Intel Xeon)."]}